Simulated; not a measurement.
{"formula": "Ba3Zn3In2", "space_group": "Cmcm", "property": "relaxed structure and formation energy", "method": {"name": "r²SCAN", "program": "dft", "known_error": "On alloys and other crystals with few anions or none in our tests, it missed measured formation enthalpies by 0.05 eV per atom and volumes by 1.5% on average. Its competing phases and elements may have used any of our builds. Put on one zero, their energies agreed within 0.13 meV per atom in nine of ten, but about one magnetic run in fifty ended in another state."}, "notes": ["The states at the Fermi level are averaged over about 0.1 eV.", "A label such as Ba1 counts that element's sites, in the structure's order.", "The formation energy is relative to bcc Ba, hcp Zn and tetragonal In.", "Our list of phases has no other structure of this formula, so none was compared."], "structure": {"cell": {"a": 5.092, "b": 11.85, "c": 16.538}, "sites": [["Ba", "4c", 0, 0.0847, 0.25], ["Ba", "8f", 0, 0.396, 0.1015], ["Zn", "4c", 0, 0.7841, 0.25], ["Zn", "8f", 0, 0.1106, 0.0345], ["In", "8f", 0, 0.3028, 0.5979]], "relaxed_in": "r²SCAN", "before_relaxation": {"source": "a calculated one from the Alexandria database", "space_group": "Cmcm", "cell": {"a": 5.105, "b": 11.961, "c": 16.674}, "sites": [["Ba", "4c", 0, 0.0898, 0.25], ["Ba", "8f", 0, 0.3968, 0.1034], ["Zn", "4c", 0, 0.7916, 0.25], ["Zn", "8f", 0, 0.1079, 0.0345], ["In", "8f", 0, 0.3024, 0.5964]]}}, "values": {"formation_energy_eV_per_atom": -0.353, "energy_above_hull_meV_per_atom": 62, "cohesive_energy_eV_per_atom": 2.27, "band_gap_eV": 0.0, "states_at_fermi_level_per_eV_per_atom": 0.58, "unenhanced_sommerfeld_coefficient_mJ_per_K2_per_mol_of_atoms": 1.36, "density_g_per_cm3": 5.58, "volume_Å3_per_atom": 31.18, "magnetic_order": "antiferromagnetic", "kind_of_order_is_decided_in_this_method": true, "net_moment_μB_per_formula_unit": 0.0, "dimensions_of_bonding": 3, "is_polar": false, "nearest_neighbours_Å": {"Zn–In": 2.72, "Zn–Zn": 2.86, "Ba–Zn": 3.4}, "neighbours": {"Ba1": "5 Zn (2 at 3.47, 1 at 3.56 and 2 at 3.58 Å), 4 In at 3.82 Å and 4 Ba at 4.18 Å", "Ba2": "7 Zn at 3.40 to 3.78 Å, 4 In (2 at 3.47, 1 at 3.48 and 1 at 3.57 Å) and 3 Ba (1 at 4.17 and 2 at 4.18 Å)", "Zn1": "2 In at 2.72 Å (135° apart) and 7 Ba (2 at 3.47, 1 at 3.56 and 4 at 3.78 Å)", "Zn2": "1 Zn at 2.86 Å, 3 In (2 at 2.94 and 1 at 3.16 Å) and 6 Ba at 3.40 to 3.77 Å", "In": "4 Zn (1 at 2.72, 2 at 2.94 and 1 at 3.16 Å) and 6 Ba at 3.47 to 3.82 Å"}, "lowest_mixture_of_other_formulas": [{"formula": "BaZn5", "space_group": "Cmcm", "share_of_atoms": 0.45, "formation_energy_eV_per_atom": -0.26, "structure_is_from": "the Materials Project"}, {"formula": "BaIn", "space_group": "Cmcm", "share_of_atoms": 0.435, "formation_energy_eV_per_atom": -0.579, "structure_is_from": "the Materials Project"}, {"formula": "Ba28In11", "space_group": "Imm2", "share_of_atoms": 0.115, "formation_energy_eV_per_atom": null, "structure_is_by_analogy": true}], "energy_above_that_mixture_meV_per_atom": 62}, "notes_on_the_results": {"notes": ["DFT reaches this structure both by itself and after a learned potential has taken the relaxation's first steps. No distortion of lower symmetry was looked for, except any that an order of spins or orbitals brings, so the crystal may be unstable against one.", "The hull is built from a list of measured and predicted phases of these elements, in the same method. Most of those were relaxed by a learned potential and then loosely by DFT, which in a few left the potential's cell as it was. Unlike the crystal, the competing phases and elements weren't searched for opposed orders of spins that no one atom holds, which could lower some of them.", "Each spin is spread over several atoms or lies between them. The spin density's absolute value adds up to 0.60 μB per formula unit, and the moments within atomic spheres, without their signs, to 0.11. The state that counts as parallel spins has a net moment of 0.50 μB per formula unit. DFT often gives a metal weak moments that the real one lacks, so this one's may not be real."]}, "run_times": {"relaxation_and_ground_state": ["The learned potential PET-MAD, first guess at the structure, which DFT may not use (16 atoms): 21 s on 4 vCPUs (AMD EPYC).", "r²SCAN single point, 3 runs (16 atoms): from 16 s (80 k-points, light settings) to 53 s (24 k-points, spin-polarised) on 4 vCPUs, summing to 1.9 min.", "r²SCAN single point, 10 runs: from 7 s (16 atoms, 80 k-points, spin-polarised, light settings) to 70 s (32 atoms, 48 k-points, spin-polarised, light settings) on 16 vCPUs, summing to 4.0 min.", "r²SCAN relaxation, 2 runs (16 atoms, spin-polarised): 26 s (40 k-points, 4 steps) and 41 s (96 k-points, 6 steps) on 16 vCPUs (AMD EPYC).", "r²SCAN single point, 21 runs (spin-polarised): from 63 s (16 atoms, 40 k-points, light settings) to 23 min (32 atoms, 24 k-points, light settings) on 4 vCPUs (Intel Xeon), summing to 2.0 h.", "r²SCAN single point, 5 runs (32 atoms, spin-polarised): from 3.9 min to 5.2 min (both of those: 120 k-points) on 16 vCPUs (Intel Xeon), summing to 23 min.", "r²SCAN single point with band energies (32 atoms, 120 k-points, bands at 77 k-points, spin-polarised): 2.8 min on 16 vCPUs (Intel Xeon).", "Together these used 16 vCPU-hours."]}}